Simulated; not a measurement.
{"formula": "Ba3Fe2O8", "space_group": "C2/m", "property": "magnetic ground state among collinear orders", "method": {"name": "r²SCAN+U (U = 2.5 eV on Fe)", "program": "dft", "known_error": "On oxides and halides with a U in our tests, it told rightly whether a magnet has a net moment or is an antiferromagnet in 158 of 184, missed measured ordered moments by 0.3 μB on average, and gave an order to 10 of 11 that really have none. Its competing phases and elements may have used one too. Put on one zero, their energies agreed within 0.13 meV per atom in nine of ten, but about one magnetic run in fifty ended in another state."}, "notes": ["The moments are spins alone, and a site's is that within a sphere whose radius is about 0.4 of its atom's shortest bond.", "A label such as O2 counts that element's sites, in the structure's order.", "In our tests on oxides, the gap in r²SCAN with a U missed measured ones by 0.5 eV on average, and was about as often too wide as too narrow.", "With a U, an order of the d orbitals can distort a crystal far more than it really does."], "caution": "Some of these results are doubtful; see the notes after them.", "structure": {"cell": {"a": 9.848, "b": 5.722, "c": 7.851, "beta": 113.52}, "sites": [["Ba", "2a", 0, 0, 0], ["Ba", "4i", 0.2068, 0, 0.6219], ["Fe", "4i", 0.4074, 0, 0.2189], ["O", "4i", 0.2673, 0, 0.295], ["O", "4i", 0.3089, 0, 0.9842], ["O", "8j", 0.0257, 0.2681, 0.3084]], "relaxed_in": "r²SCAN+U (U = 2.5 eV on Fe)", "starting_structure": "a guess, made by putting other elements into another crystal's structure, and relaxing or resizing it with learned potentials"}, "values": {"magnetic_order": "antiferromagnetic", "kind_of_order_is_decided_in_this_method": true, "net_moment_μB_per_formula_unit": 0.0, "site_moments_μB": {"Fe": [2.35, -2.35], "O2": [0.07, -0.07], "O3": [0.05, -0.05], "O1": [0.05, -0.05]}, "list_of_orders": [{"order": "the ground state's order (spins opposed in all of the Fe–Fe pairs at 4.05 Å, all at 4.49 Å and all at 4.59 Å)", "energy_meV_per_magnetic_atom": -3.0}, {"order": "parallel spins", "energy_meV_per_magnetic_atom": 0}, {"order": "spins opposed in all of the Fe–Fe pairs at 4.05 Å, none at 4.49 Å and none at 4.59 Å", "energy_meV_per_magnetic_atom": 2.3}, {"order": "spins opposed in none of the Fe–Fe pairs at 4.05 Å, all at 4.49 Å and all at 4.59 Å", "energy_meV_per_magnetic_atom": 2.5}]}, "ground_state": {"method": "r²SCAN+U", "program": "dft", "energy_above_hull_meV_per_atom": 106}, "notes_on_the_results": {"notes": ["By their coarse meshes of k-points, the list's energies can be several meV off.", "The crystal's relaxation began in space group R-3m with 13 atoms in the primitive cell, and didn't keep that symmetry.", "Spins are opposed in all of the Fe–Fe pairs at 4.05 Å and in all at 4.49 Å. The spins form alternating (001) layers, 3.1 to 4.0 Å apart.", "This is the lowest state found from 19 collinear starts. The list's distances and energies, per Fe, are from rougher runs with fewer k-points, on the structure relaxed from parallel spins. With the full k-points, and relaxed only where that promised a gain, this state lies 3.0 meV per Fe below parallel spins. Relaxing this order promised next to no gain, so its structure is the one to which the parallel start relaxed. The list leaves out further states, from +5.6 up.", "The electrons with a U may settle in several states, and this is the lowest that a search found in this cell. The orbitals with a U have less symmetry than the starting structure, and the atoms were free to follow."]}}